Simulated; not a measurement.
{"material": "amorphous Sb₄₀Se₃₆S₂₄", "family": "infrared chalcogenide glasses", "design": {"base": "Se", "second": "S", "second_percent": 24, "third": "Sb", "third_percent": 40, "fourth": null, "fourth_percent": 0}, "nominal_atomic_percent": {"S": 24.0, "Sb": 40.0, "Se": 36.0}, "method": "One cell of this glass, which learned potentials quenched from the melt and DFT then relaxed. One cell's values scatter about the glass's. The melts were cooled under a load, which was chosen to bring six trial glasses near their measured densities. So fast a quench leaves more disorder than a real glass has, and the composition may really crystallise or unmix. VASP then calculated the cells in r²SCAN+rVV10 at one k-point, without spin. A cell counts as relaxed if no force is over 0.15 eV/Å. A learned potential proposes how the ions follow a strain or a field, and directions in which it slides are pinned. That can leave one cell's modulus a fifth too high. The moduli are Voigt's averages, an upper bound. Neighbours are counted within 0.4 Å of the sum of their covalent radii but not across four-membered rings, and their means are over the atoms. The mean bond length averages each kind of bond's median. The formation energy is from the elements' crystals and molecules, whose runs had their own cutoff and k-meshes, with no correction. The electrons' responses are plain r²SCAN's. The spectrum is of independent electrons on a finer mesh, with the empty bands raised by HSE06's shift. Tauc's line is fitted where α is 100,000 to 400,000 per cm. The index is at 1550 nm, from that spectrum alone. The index leaves out the defects' absorption, below the Tauc gap or under 0.25 eV in r²SCAN. A nearly gapless cell's index can be a fifth from the others'.", "check_against_measurements": {"summary": "Against measurements on chalcogenide films and glasses, this method's mean error, and its root-mean-square error in a change, were: density 3% low and 4% (32 cases, and 1 with no value); Young's modulus 14% low and 20% (32 cases); index 7% high and 11% (18 cases); dielectric constant κ 4% high and 24% (8 cases, and 2 with no value); Tauc gap 22% low and 29% (27 cases). Over amorphous materials of all sorts, they were 1% high and 2% for 50 bond lengths, and 1% high and 13% for 53 coordination numbers. Between like materials the Tauc gap did no better than predicting no change. There were too few cases to judge dielectric constant κ. No formation energy or thermal conductivity was compared.", "properties": {"density": {"bar": "met", "least_change_taken_as_resolved": "10%"}, "Young's modulus": {"bar": "missed, with an error in a change of 20%, against a bar of 13% and 44% for predicting no change", "least_change_taken_as_resolved": "22%"}, "refractive index": {"bar": "missed, with an error in a change of 11%, against a bar of 3.5% and 22% for predicting no change", "least_change_taken_as_resolved": "13%"}, "mean bond length": {"bar": "missed, with an error in a change of 2.7% among films, against a bar of 2% and 22% for predicting no change", "least_change_taken_as_resolved": "4%"}, "mean coordination number": {"bar": "missed, with an error in a change of 13% (15% among films), against a bar of 10% and 69% for predicting no change", "least_change_taken_as_resolved": "17%"}}, "failed": {"Tauc gap, between like materials": "an error in a change of 29%, against a bar of 9% and 24% for predicting no change"}}, "atoms_in_the_cell": {"S": 24, "Sb": 40, "Se": 36}, "density_g_per_cm3": 4.781, "youngs_modulus_gpa": 19.694, "mean_coordination": 2.56, "mean_bond_length_angstrom": 2.583, "formation_energy_ev_per_atom": -0.2, "static_dielectric_constant": 25.144, "refractive_index": 3.066, "tauc_gap_ev": 1.789, "bulk_modulus_gpa": 15.934, "shear_modulus_gpa": 7.61, "electronic_dielectric_constant": 9.346, "hse06_gap_between_levels_at_gamma_ev": 0.986, "failures": [], "structure_from_the_learned_potential": {"cubic_cell_side_angstrom": 14.293, "positions_angstrom": {"S": [[1.474, 6.629, 9.885], [10.621, 4.563, 10.661], [10.892, 6.563, 4.599], [6.856, 13.059, 4.144], [2.948, 13.609, 5.013], [2.577, 2.208, 3.303], [10.779, 7.982, 0.626], [11.417, 0.747, 1.452], [2.472, 10.341, 3.151], [11.143, 10.014, 6.176], [1.095, 13.199, 12.564], [4.17, 10.751, 6.571], [13.549, 8.648, 4.079], [7.68, 2.208, 4.988], [4.69, 7.194, 2.83], [7.392, 9.25, 7.758], [6.532, 9.46, 4.338], [0.411, 3.968, 12.057], [0.772, 4.094, 7.576], [7.63, 4.684, 12.74], [9.202, 12.17, 8.779], [0.194, 8.676, 0.62], [14.177, 12.112, 1.511], [3.879, 5.101, 12.08]], "Sb": [[12.409, 11.653, 7.569], [4.708, 5.862, 0.711], [2.785, 4.787, 8.838], [6.686, 6.858, 11.812], [0.787, 1.648, 7.134], [2.103, 9.813, 7.579], [12.705, 6.613, 2.932], [9.136, 9.433, 13.883], [11.964, 5.009, 6.215], [10.826, 8.427, 8.064], [8.687, 4.427, 4.679], [12.495, 10.024, 1.23], [2.863, 2.547, 0.853], [3.559, 10.39, 11.72], [5.391, 8.566, 6.379], [10.394, 2.288, 14.109], [1.578, 8.093, 3.517], [6.038, 10.82, 9.055], [7.138, 7.462, 3.055], [6.418, 2.579, 7.449], [12.99, 2.615, 2.607], [6.931, 11.799, 2.05], [8.607, 11.543, 5.261], [4.666, 0.754, 4.081], [4.32, 4.89, 4.53], [1.785, 10.558, 0.788], [13.158, 13.276, 13.603], [13.57, 5.421, 10.19], [10.65, 5.989, 12.752], [9.262, 1.085, 3.172], [9.231, 0.147, 7.828], [12.965, 1.795, 10.126], [8.23, 3.919, 10.464], [5.754, 14.156, 10.433], [0.618, 12.061, 10.465], [1.851, 6.323, 12.754], [2.561, 3.034, 11.178], [1.441, 14.197, 3.0], [9.194, 12.496, 11.26], [6.075, 0.816, 0.049]], "Se": [[12.508, 1.48, 7.561], [4.107, 2.706, 6.334], [2.213, 7.643, 6.013], [0.529, 1.557, 0.546], [10.288, 13.559, 5.604], [12.953, 7.025, 7.625], [9.056, 8.116, 11.562], [9.468, 4.852, 7.163], [9.39, 11.051, 2.828], [1.123, 0.897, 9.671], [4.466, 13.797, 1.654], [5.299, 2.39, 9.973], [12.369, 9.926, 9.534], [14.228, 4.872, 4.071], [12.005, 4.245, 0.258], [10.938, 2.694, 4.417], [6.427, 5.694, 5.792], [5.58, 3.792, 2.54], [8.493, 2.977, 1.453], [6.658, 14.25, 7.325], [3.55, 8.162, 13.819], [3.113, 12.247, 9.737], [13.643, 0.629, 4.314], [7.079, 6.01, 9.411], [6.914, 8.459, 0.585], [8.072, 13.443, 0.35], [4.447, 14.029, 12.669], [12.804, 7.215, 11.901], [2.184, 5.136, 1.087], [8.155, 0.591, 11.247], [1.098, 9.679, 11.467], [11.974, 13.894, 10.971], [6.988, 11.075, 11.551], [0.476, 11.436, 6.339], [12.097, 10.929, 13.073], [4.64, 8.774, 9.962]]}}, "structure_relaxed_by_dft": {"cubic_cell_side_angstrom": 14.335, "positions_angstrom": {"S": [[1.473, 6.665, 9.9], [10.59, 4.897, 10.415], [10.993, 6.494, 4.413], [6.884, 13.125, 4.225], [2.947, 13.672, 5.055], [2.495, 2.199, 3.43], [10.874, 7.933, 0.594], [11.415, 0.697, 1.432], [2.432, 10.45, 3.166], [11.228, 10.042, 6.248], [1.074, 13.321, 12.61], [4.31, 10.783, 6.696], [13.711, 8.378, 4.199], [7.726, 2.207, 5.021], [4.723, 7.159, 2.861], [7.546, 9.28, 7.805], [6.491, 9.495, 4.39], [0.457, 4.06, 12.053], [0.833, 4.199, 7.507], [7.698, 4.553, 12.619], [9.205, 12.231, 8.912], [0.182, 8.738, 0.675], [14.139, 12.193, 1.459], [3.883, 5.142, 12.099]], "Sb": [[12.525, 11.708, 7.595], [4.66, 6.075, 0.571], [2.833, 4.829, 8.812], [6.651, 6.712, 11.824], [0.747, 1.743, 7.06], [2.206, 9.847, 7.642], [12.855, 6.52, 2.807], [9.177, 9.437, 14.03], [11.945, 5.037, 6.19], [10.917, 8.525, 8.179], [8.676, 4.435, 4.551], [12.519, 10.099, 1.266], [2.909, 2.71, 1.037], [3.686, 10.433, 11.771], [5.479, 8.568, 6.474], [10.325, 2.27, 14.225], [1.711, 8.136, 3.498], [6.219, 10.818, 9.13], [7.185, 7.533, 3.09], [6.361, 2.582, 7.556], [12.93, 2.549, 2.512], [6.851, 11.848, 2.123], [8.615, 11.568, 5.289], [4.644, 0.872, 4.159], [4.262, 4.938, 4.431], [1.755, 10.644, 0.79], [13.127, 13.352, 13.563], [13.6, 5.463, 10.056], [10.699, 6.081, 12.652], [9.192, 0.984, 3.284], [9.23, 0.16, 7.919], [13.055, 1.783, 10.164], [8.318, 3.918, 10.305], [5.753, 14.159, 10.51], [0.684, 12.08, 10.538], [1.77, 6.303, 12.671], [2.589, 3.039, 11.151], [1.454, 14.212, 3.062], [9.251, 12.565, 11.396], [6.111, 0.788, 0.004]], "Se": [[12.499, 1.664, 7.602], [4.053, 2.728, 6.451], [2.441, 7.709, 5.981], [0.417, 1.701, 0.727], [10.29, 13.618, 5.7], [12.988, 7.038, 7.617], [9.104, 8.048, 11.716], [9.464, 4.999, 7.026], [9.357, 11.058, 2.836], [1.176, 0.945, 9.578], [4.535, 13.902, 1.73], [5.318, 2.365, 10.061], [12.491, 10.038, 9.605], [14.239, 4.505, 3.809], [11.897, 4.207, 0.63], [10.953, 2.675, 4.366], [6.399, 5.645, 5.683], [5.389, 3.648, 2.47], [8.39, 2.837, 1.514], [6.669, 14.313, 7.393], [3.501, 8.254, 13.913], [3.162, 12.202, 9.731], [13.602, 0.621, 4.264], [6.949, 5.964, 9.391], [6.892, 8.568, 0.66], [8.06, 13.409, 0.389], [4.42, 14.023, 12.725], [12.86, 7.272, 11.808], [2.179, 5.237, 1.112], [8.112, 0.588, 11.42], [1.204, 9.738, 11.612], [12.056, 13.871, 10.853], [7.185, 10.948, 11.648], [0.571, 11.505, 6.45], [12.096, 10.946, 13.148], [4.755, 8.772, 10.04]]}}, "run_times": ["melt and quench on a learned NEP in LAMMPS, and an anneal on PET-MAD-S 1.6, 6 runs (100 atoms): 1,071 to 1,383 s each on 4 vCPUs (AMD EPYC).", "r²SCAN+rVV10 relaxation in VASP, 6 runs (100 atoms): 610 to 1,688 s each on 16 vCPUs (AMD EPYC, Intel Xeon).", "r²SCAN response to a field in VASP, 4 runs (100 atoms): 2,133 to 2,936 s each on 16 vCPUs (AMD EPYC).", "r²SCAN+rVV10 force constants in VASP, 4 runs (100 atoms): 634 to 862 s each on 16 vCPUs (AMD EPYC).", "r²SCAN+rVV10 elastic constants in VASP, 6 runs (100 atoms): 749 to 1,389 s each on 16 vCPUs (AMD EPYC, Intel Xeon).", "HSE06 levels in VASP, 4 runs (100 atoms): 150 to 272 s each on 16 vCPUs (AMD EPYC, Intel Xeon).", "r²SCAN optical spectrum in VASP, 4 runs (100 atoms): 561 to 920 s each on 16 vCPUs (AMD EPYC)."]}